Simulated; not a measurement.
{"formula": "TbSF", "space_group": "P4/nmm", "property": "large polarons", "method": {"name": "r²SCAN, by Fröhlich's model and Feynman's solution of it, from the band masses, the Born charges and the vibrations at Γ", "program": "our DFT code", "known_error": "In our tests on six simple semiconductors and halides, the electrons' coupling lay within 20% of the value that follows from measurements in five (listed by Devreese, arXiv:cond-mat/0004497) and was half of it in CuCl (whose measured phonon we took from memory), and holes, edges of d or f bands and compounds of Pb, Bi or Po weren't tested; none of those tests used our PAW files with 4f in the core."}, "notes": ["With 4f held in the core, the band edges are those of the other electrons, and the real crystal may have a 4f level between them.", "Masses are in electron masses, at the polar phonons' energy from each band edge, and α is the Fröhlich coupling. The model leaves out short-range forces, which can trap a carrier whatever its α.", "The remaining notes are on the crystal's structure and ground state.", "Tb is calculated as trivalent, with its 4f electrons held in the core, so their moment and levels are left out. Its PAW file is pslibrary's, regenerated with an added f projector that was set by agreement with VASP.", "Tb's filled 4f level can really lie above the anions' bands, and narrow the gap greatly.", "The gap in r²SCAN is typically 20 to 30% too narrow, by our tests."], "values": {"electron_frohlich_coupling": 1.4, "electron_polaron_binding_meV": 62, "electron_polaron_mass_m_e": 0.51, "hole_frohlich_coupling": 1.95, "hole_polaron_binding_meV": 88, "hole_polaron_mass_m_e": 0.99, "mean_longitudinal_polar_phonon_meV": 43}, "structure": {"origin_choice": 2, "cell": {"a": 3.791, "c": 6.813}, "sites": [["Tb", "2c", 0.25, 0.25, 0.2265], ["S", "2c", 0.25, 0.25, 0.6459], ["F", "2a", 0.75, 0.25, 0]], "relaxed_in": "r²SCAN", "starting_structure": "a measured one from the Crystallography Open Database"}, "ground_state": {"method": "r²SCAN", "program": "our DFT code", "energy_above_hull_meV_per_atom": 0, "magnetic_order_without_4f_moments": "none"}, "notes_on_the_results": {"notes": ["ε∞ is 5.37 and ε₀ is 15.1, and 1/ε∞ − 1/ε₀, as a mean over directions, is 0.121. The longitudinal polar modes that screen most lie between 39 and 51 meV.", "Electrons, at Γ: the conductivity mass is 0.39, and α uses ⟨√m⟩² = 0.41. Summed over the polar modes, α is 1.40, and with a mean phonon of 43 meV the length √(ħ/2mω) is 14.6 Å. The polaron is bound by 61.8 meV, and its mass is 0.51. By direction and band, the masses run from about 0.30 to 0.92 or more, so one mass stands for them only roughly.", "Holes, at Γ: the conductivity mass is 0.62, and α uses ⟨√m⟩² = 0.78, over 2 bands. Summed over the polar modes, α is 1.95, and with a mean phonon of 44 meV the length √(ħ/2mω) is 10.6 Å. The polaron is bound by 87.6 meV, and its mass is 0.99. With the band's anisotropy, the coupling adds to the polaron's mass, to first order, as α = 2.39 would in a round band. The bands' mixing, which is left out, would make the polaron heavier. By direction and band, the masses run from about 0.21 to 6.7 or more, so one mass stands for them only roughly.", "Each band within 0.12 eV of an edge is calculated out to 0.4 Å⁻¹ from it, and interpolated smoothly between the calculated directions. The conductivity mass is from the carriers' mean squared speed in those bands, by Boltzmann's weights. Their kT is set to two fifths of the phonons' energy, so that a parabolic band's current would be carried at that energy.", "For the coupling and the range of masses, a band is taken as a parabola in each direction, which understates α and the polaron's mass where it flattens further out. Where it doesn't reach the phonons' energy, the parabola is fitted where it comes nearest to that, and is rough. In the coupling, a split-off band counts by its Boltzmann factor at 300 K, or is left out if it's over 0.04 eV away and flat in some direction. A polaron's mass is the conductivity mass times the factor that Feynman's whole solution gives for the ellipsoid that best fits its band."]}, "run_times": {"this_property": ["Our DFT code, r²SCAN DFPT Γ-point phonons, permittivity and Born charges with their ground state (6 atoms, 150 k-points, 600-point k-mesh for the field's response in a reduced basis, 1,568-point k-mesh for the sum of the electric susceptibility): 98 s on 4 vCPUs (AMD EPYC).", "Our DFT code, r²SCAN single point with band energies (6 atoms, 100 k-points, bands at 49 k-points): 8 s on 4 vCPUs (AMD EPYC).", "Our DFT code, r²SCAN single point with band energies (6 atoms, 100 k-points, bands at 169 k-points): 12 s on 16 vCPUs (Intel Xeon).", "Together these used 10 vCPU-minutes."]}}